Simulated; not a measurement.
{"formula": "Sc2MoPt9", "space_group": "P4/mmm", "property": "relaxed structure and formation energy", "method": {"name": "r²SCAN", "program": "our DFT code", "known_error": "On alloys and other crystals with few anions or none in our tests, it missed measured formation enthalpies by 0.05 eV per atom and volumes by 1.5% on average. Its competing phases and elements may have used any of our builds. Put on one zero, their energies agreed within 0.13 meV per atom in nine of ten, but about one magnetic run in fifty ended in another state."}, "notes": ["A learned potential took the relaxation's first steps, and DFT finished it. No distortion of lower symmetry was looked for, except any that an order of spins or orbitals brings, so the crystal may be unstable against one.", "The values with spin–orbit coupling rest on a further run, with no atom moved and the spins started along c. All the others leave it out. In our tests on six compounds, our DFT code and VASP differed by 0.01 eV per atom on average in the coupling's effect on the formation energy.", "The hull is built from a list of measured and predicted phases of these elements, in the same method. Most of those were relaxed by a learned potential and then loosely by DFT, which in a few left the potential's cell as it was.", "In our tests the cohesive energies of 22 transition metals missed by 0.4 eV per atom on average, and a compound carries its elements' errors in proportion.", "The states at the Fermi level are averaged over about 0.1 eV.", "A label such as Pt1 counts that element's sites, in the structure's order.", "The formation energy is relative to hcp Sc (ferromagnetic in r²SCAN, unlike the real metal; the moments lower that metal by about 40 meV per Sc atom), bcc Mo and fcc Pt.", "Our list of phases has no other structure of this formula, so none was compared.", "r²SCAN can give a metal moments that are too large, or that the real one lacks, and can choose the wrong order."], "caution": "Some of these results are doubtful; see the notes after them.", "structure": {"cell": {"a": 3.96, "c": 11.954}, "sites": [["Sc", "2g", 0, 0, 0.3368], ["Mo", "1a", 0, 0, 0], ["Pt", "1c", 0.5, 0.5, 0], ["Pt", "2e", 0, 0.5, 0.5], ["Pt", "2h", 0.5, 0.5, 0.3306], ["Pt", "4i", 0, 0.5, 0.1603]], "relaxed_in": "r²SCAN", "before_relaxation": {"source": "a calculated one from the Alexandria database", "space_group": "P4/mmm", "cell": {"a": 3.992, "c": 12.028}, "sites": [["Sc", "2g", 0, 0, 0.3371], ["Mo", "1a", 0, 0, 0], ["Pt", "1c", 0.5, 0.5, 0], ["Pt", "2e", 0, 0.5, 0.5], ["Pt", "2h", 0.5, 0.5, 0.3307], ["Pt", "4i", 0, 0.5, 0.1604]]}}, "values": {"formation_energy_eV_per_atom": -0.825, "energy_above_hull_meV_per_atom": 27, "cohesive_energy_eV_per_atom": 6.23, "band_gap_eV": 0.0, "states_at_fermi_level_per_eV_per_atom": 0.4, "unenhanced_sommerfeld_coefficient_mJ_per_K2_per_mol_of_atoms": 0.94, "density_g_per_cm3": 17.2, "volume_Å3_per_atom": 15.62, "magnetic_order": "antiferromagnetic", "kind_of_order_is_decided_in_this_method": false, "net_moment_μB_per_formula_unit": 0.0, "formation_energy_with_spin_orbit_eV_per_atom": -0.802, "band_gap_with_spin_orbit_eV": 0.0, "states_at_fermi_level_with_spin_orbit_per_eV_per_atom": 0.37, "dimensions_of_bonding": 3, "is_polar": false, "nearest_neighbours_Å": {"Mo–Pt": 2.76, "Pt–Pt": 2.76, "Sc–Pt": 2.78}, "neighbours": {"Sc": "12 Pt (4 at 2.78, 4 at 2.80 and 4 at 2.89 Å) [cuboctahedron]", "Mo": "12 Pt (8 at 2.76 and 4 at 2.80 Å) [cuboctahedron]", "Pt1": "8 Pt at 2.76 Å and 4 Mo at 2.80 Å [cuboctahedron]", "Pt2": "4 Sc at 2.78 Å and 8 Pt (4 at 2.80 and 4 at 2.83 Å) [cuboctahedron]", "Pt3": "4 Sc at 2.80 Å and 8 Pt (4 at 2.83 and 4 at 2.84 Å) [cuboctahedron]", "Pt4": "2 Mo at 2.76 Å, 8 Pt (2 at 2.76, 4 at 2.80 and 2 at 2.84 Å) and 2 Sc at 2.89 Å [cuboctahedron]"}, "shortest_distances_of_other_pairs_Å": {"Sc–Sc": 3.9, "Mo–Mo": 3.96}, "lowest_mixture_of_other_formulas": [{"formula": "ScPt3", "space_group": "Pm-3m", "share_of_atoms": 0.667, "formation_energy_eV_per_atom": -1.119, "structure_is_from": "the Materials Project"}, {"formula": "MoPt4", "space_group": "I4/m", "share_of_atoms": 0.208, "formation_energy_eV_per_atom": -0.279, "structure_is_by_analogy": true}, {"formula": "MoPt2", "space_group": "Immm", "share_of_atoms": 0.125, "formation_energy_eV_per_atom": -0.387, "structure_is_from": "the Materials Project"}], "energy_above_that_mixture_meV_per_atom": 27}, "notes_on_the_results": {"notes": ["The magnetic order is undecided, since the lowest states are too close to rank with confidence."]}, "run_times": {"relaxation_and_ground_state": ["The learned potential PET-MAD, first guess at the structure, which DFT may not use (12 atoms): 16 s on 4 vCPUs (Intel Xeon).", "Our DFT code, r²SCAN single point, 3 runs (12 atoms): from 12 s (50 k-points, spin-polarised) to 24 s (256 k-points, spin-polarised, light settings) on 4 vCPUs (AMD EPYC), summing to 49 s.", "Our DFT code, r²SCAN single point, 7 runs (spin-polarised): from 11 s (12 atoms, 392 k-points, light settings) to 48 s (24 atoms, 324 k-points) on 16 vCPUs (AMD EPYC), summing to 2.4 min.", "Our DFT code, r²SCAN relaxation (12 atoms, 196 k-points, spin-polarised, 4 steps): 12 s on 16 vCPUs (AMD EPYC).", "Our DFT code, r²SCAN single point, 3 runs (spin-polarised, light settings): from 60 s (24 atoms, 128 k-points) to 5.9 min (48 atoms, 98 k-points) on 16 vCPUs (AMD EPYC), summing to 7.9 min.", "Our DFT code, r²SCAN single point with band energies (24 atoms, 324 k-points, bands at 77 k-points, spin-polarised): 1.9 min on 16 vCPUs (AMD EPYC).", "Our DFT code, r²SCAN single point with density of states (24 atoms, 50 k-points, 400-point k-mesh for the density of states, spin-polarised): 27 s on 16 vCPUs (AMD EPYC).", "Our DFT code, r²SCAN+SOC single point with density of states (24 atoms, 50 k-points, 400-point k-mesh for the density of states): 2.0 min on 16 vCPUs (Intel Xeon).", "Together these used 4.0 vCPU-hours."]}}